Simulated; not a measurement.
{"formula": "LaMgPt", "space_group": "P2_1/m", "property": "plasma frequency and Fermi velocity", "method": {"name": "r²SCAN", "program": "The DFT code and BoltzTraP2 26.3.1", "known_error": "In our tests on 28 metals, its plasma frequencies missed the measured ones by 13% in the median and were mostly too high, most of all in the magnets Fe and FeSn, at 1.7 and 2.6 times the measured."}, "notes": ["BoltzTraP2 interpolated the bands from 2635 irreducible k-points. The sums over the Fermi surface are at 300 K, without spin–orbit coupling. The plasma frequency is Drude's, unscreened. All electrons are taken to have one mean free path λ, which isn't calculated. Correlations that make electrons heavier are left out."], "structure": {"cell": {"a": 7.62, "b": 4.229, "c": 13.086, "beta": 90.21}, "sites": [["La", "2e", 0.0396, 0.25, 0.3747], ["La", "2e", 0.1628, 0.25, 0.0826], ["La", "2e", 0.5461, 0.25, 0.2868], ["Mg", "2e", 0.1322, 0.25, 0.8008], ["Mg", "2e", 0.4963, 0.25, 0.9176], ["Mg", "2e", 0.6326, 0.25, 0.5395], ["Pt", "2e", 0.2562, 0.25, 0.5797], ["Pt", "2e", 0.7426, 0.25, 0.085], ["Pt", "2e", 0.7538, 0.25, 0.7519]], "relaxed_in": "r²SCAN", "starting_structure": "a calculated one from the Alexandria database"}, "values": {"plasma_frequency_eV": 2.83, "rms_fermi_velocity_1e5_m_per_s": 3.26, "resistivity_times_mean_free_path_1e-16_ohm_m2": 21.4, "lowest_plasma_frequency_eV": 1.97, "highest_plasma_frequency_eV": 3.69, "resistivity_times_mean_free_path_along_best_axis_1e-16_ohm_m2": 13.1, "resistivity_times_mean_free_path_along_worst_axis_1e-16_ohm_m2": 40.6}, "ground_state": {"method": "r²SCAN", "program": "dft", "energy_above_hull_meV_per_atom": 0, "magnetic_order": "none"}, "notes_on_the_results": {"notes": ["The plasma frequency is 3.69 eV along b, 2.57 at 7° from a and 1.97 at 7° from the normal to the ab plane, with a root mean square of 2.83. On their own k-mesh, these sums have 0.68 states per eV and atom at the Fermi level.", "The resistivity times λ is 13.1 × 10⁻¹⁶ Ω m² along b, 25.4 at 7° from a and 40.6 at 7° from the normal to the ab plane, with a harmonic mean of 21.4."]}, "run_times": {"this_property": ["r²SCAN single point with band energies, 13 runs (18 atoms, 135 k-points): from 28 s (bands at 55 k-points) to 1.9 min (bands at 489 k-points) on 16 vCPUs, summing to 16 min.", "BoltzTraP2, band interpolation and Boltzmann transport, 5 runs (18 atoms, 11 bands): from 4 s (55 irreducible k-points) to 45 s (2,635 irreducible k-points) on 4 vCPUs, summing to 68 s.", "Together these used 4.5 vCPU-hours."]}}